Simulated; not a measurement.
{"formula": "C6H8AgIN2", "space_group": "P-1", "property": "electric field gradients and quadrupole couplings", "method": {"name": "r²SCAN+rVV10", "program": "dft", "known_error": "In our tests on 74 crystals, 83 quadrupole couplings of various elements lay typically 10% from the measured ones, and within 25% four times in five, though small ones can be far off."}, "notes": ["The gradients are for atoms at rest. Vzz is the tensor's principal value of largest size. A coupling is the size of eQVzz/h, for the isotope's tabulated quadrupole moment Q (Stone, IAEA, INDC(NDS)-0833, 2021). A site's number counts its element's sites in the structure's order.", "Spin–orbit coupling is left out, which can move the gradients at and beside I. In our tests it moved some heavy elements' by next to nothing, and Bi's in Bi₂Se₃ by over half.", "Our tests had no ²H, and no ¹⁴N in a molecule. Where water or a CH₃, NH₃ or NH₄ group turns, a measured coupling is an average, and can be far smaller.", "The remaining notes are on the crystal's structure and ground state.", "r²SCAN+rVV10 puts Cu's and Ag's filled d levels too high, so such a compound's gap is typically 0.6 to 1.1 eV too narrow, and can close."], "caution": "Some of these results are doubtful; see the notes after them.", "structure": {"cell": {"a": 4.496, "b": 9.459, "c": 10.604, "alpha": 111.92, "beta": 94.2, "gamma": 96.03}, "sites": [["Ag", "2i", 0.2349, 0.028, 0.4236], ["C", "2i", 0.1583, 0.2194, 0.1358], ["C", "2i", 0.3073, 0.3448, 0.2474], ["C", "2i", 0.3807, 0.6007, 0.9064], ["C", "2i", 0.4596, 0.7807, 0.1565], ["C", "2i", 0.4576, 0.563, 0.7745], ["C", "2i", 0.4592, 0.2709, -0.0126], ["N", "2i", 0.2308, 0.1821, 0.0085], ["N", "2i", 0.3325, 0.9263, 0.197], ["H", "2i", -0.0299, 0.1456, 0.1483], ["H", "2i", 0.1427, 0.9114, 0.1309], ["H", "2i", 0.1961, 0.5323, 0.9272], ["H", "2i", 0.238, 0.3694, 0.3482], ["H", "2i", 0.2956, 0.6935, 0.1671], ["H", "2i", 0.335, 0.4639, 0.6901], ["H", "2i", 0.3401, 0.2026, 0.7712], ["H", "2i", 0.4835, 1.0082, 0.187], ["I", "2i", 0.1854, 0.7631, 0.496]], "relaxed_in": "r²SCAN+rVV10", "starting_structure": "a measured one from the Crystallography Open Database"}, "values": {"sites": {"Ag": {"Vzz_1e21_V_per_m2": -7.83, "asymmetry": 0.47}, "C1": {"Vzz_1e21_V_per_m2": 3.02, "asymmetry": 0.62}, "C2": {"Vzz_1e21_V_per_m2": 3.13, "asymmetry": 0.03}, "C3": {"Vzz_1e21_V_per_m2": 2.64, "asymmetry": 0.27}, "C4": {"Vzz_1e21_V_per_m2": 2.35, "asymmetry": 0.45}, "C5": {"Vzz_1e21_V_per_m2": 3.98, "asymmetry": 0.03}, "C6": {"Vzz_1e21_V_per_m2": 2.87, "asymmetry": 0.58}, "N1": {"Vzz_1e21_V_per_m2": -8.98, "asymmetry": 0.25, "isotope": "14N", "quadrupole_coupling_size_MHz": 4.44, "highest_NQR_line_MHz": 3.6}, "N2": {"Vzz_1e21_V_per_m2": -7.04, "asymmetry": 0.44, "isotope": "14N", "quadrupole_coupling_size_MHz": 3.48, "highest_NQR_line_MHz": 2.99}, "H1": {"Vzz_1e21_V_per_m2": 2.79, "asymmetry": 0.06, "isotope": "2H", "quadrupole_coupling_size_MHz": 0.193, "highest_NQR_line_MHz": 0.147}, "H2": {"Vzz_1e21_V_per_m2": 3.0, "asymmetry": 0.13, "isotope": "2H", "quadrupole_coupling_size_MHz": 0.208, "highest_NQR_line_MHz": 0.162}, "H3": {"Vzz_1e21_V_per_m2": 2.9, "asymmetry": 0.07, "isotope": "2H", "quadrupole_coupling_size_MHz": 0.2, "highest_NQR_line_MHz": 0.154}, "H4": {"Vzz_1e21_V_per_m2": 2.85, "asymmetry": 0.06, "isotope": "2H", "quadrupole_coupling_size_MHz": 0.197, "highest_NQR_line_MHz": 0.151}, "H5": {"Vzz_1e21_V_per_m2": 2.72, "asymmetry": 0.05, "isotope": "2H", "quadrupole_coupling_size_MHz": 0.188, "highest_NQR_line_MHz": 0.143}, "H6": {"Vzz_1e21_V_per_m2": 2.78, "asymmetry": 0.04, "isotope": "2H", "quadrupole_coupling_size_MHz": 0.192, "highest_NQR_line_MHz": 0.146}, "H7": {"Vzz_1e21_V_per_m2": 2.64, "asymmetry": 0.05, "isotope": "2H", "quadrupole_coupling_size_MHz": 0.182, "highest_NQR_line_MHz": 0.139}, "H8": {"Vzz_1e21_V_per_m2": 3.59, "asymmetry": 0.11, "isotope": "2H", "quadrupole_coupling_size_MHz": 0.248, "highest_NQR_line_MHz": 0.193}, "I": {"Vzz_1e21_V_per_m2": -25.2, "asymmetry": 0.91, "Vzz_axis": "at 79° to its shortest bond (to Ag)", "isotope": "127I", "quadrupole_coupling_size_MHz": 419, "highest_NQR_line_MHz": 112}}}, "ground_state": {"method": "r²SCAN+rVV10", "program": "dft", "energy_above_hull_meV_per_atom": 175, "magnetic_order": "none"}, "notes_on_the_results": {"notes": ["By Löwdin's projections, I's p orbital along the axis of Vzz holds 1.93 electrons, and the two across it 1.79 each on average. These counts move charge from anions to cations, so they compare only between sites with like neighbours, and to about 0.03 electron. In our tests an imbalance of under 0.2 electron followed the gradient poorly.", "Where the asymmetry is near 1, Vzz's sign and axis say little.", "The remaining notes are on the crystal's structure and ground state.", "The crystal's relaxation moved far from the starting structure.", "Its volume ends 7% smaller and its cell's b ends 8% shorter than in the measured structure from which it began. The calculation leaves out thermal and zero-point expansion."]}, "run_times": {"this_property": ["r²SCAN+rVV10 single point with electric field gradients (36 atoms, 112 k-points): 15 s on 16 vCPUs (AMD EPYC).", "r²SCAN+rVV10 single point (36 atoms, 112 k-points): 38 s on 16 vCPUs (AMD EPYC).", "Together these used 14 vCPU-minutes."]}}